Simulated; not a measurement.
{"material": "Fm-3m BaF₂(111) on Fm-3m NiSi₂(111)", "what": "A dielectric film's permittivity, and the inverse capacitance of its ideal interface, calculated in r²SCAN+rVV10", "check_against_measurements": "The interface capacitance from this method failed its check against measurements, so it is only an ideal, abrupt interface's and shouldn't be taken for a real device's. On six measured capacitors it did worse than guessing, being about 60 m²/F too low for two of amorphous Al₂O₃, for which sapphire stood in, and from 7 too low to 9 too high for the others. The permittivities were far better than guessing, but also missed the bars that were set beforehand: the static one through a few crystals with soft modes, and the electronic one narrowly.", "cell": {"method": "Both lattices are from r²SCAN+rVV10 in VASP, and the electrode is strained to fit the film. This is the pair's smallest fit, whose faces needn't be those that would grow. The learned potential PET-MAD, with D3's dispersion, relaxed 32 placings and chose the endings and how the two lie. r²SCAN+rVV10 in our DFT code then relaxed the stack to 0.01 eV/Å, within any symmetry that it nearly had, and with the electrode's last 3 Å held where that potential left it. The DFT runs have no spin. It wasn't searched for unstable modes, and nothing tests whether the two would react.", "film": {"bulk_lattice_lengths_A": [6.155, 6.155, 6.155], "atoms": 54, "thickness_between_outer_atoms_A": 20.1, "plane_at_the_interface_before_relaxing": "3 F"}, "electrode": {"bulk_lattice_lengths_A": [5.375, 5.375, 5.375], "atoms": 48, "thickness_between_outer_atoms_A": 10.9, "plane_at_the_interface_before_relaxing": "4 Si", "strain_in_the_plane": "−0.8% and −0.8%"}, "shortest_distance_across": "1.73 Å, from the electrode's Si to the film's F"}, "definitions": "The permittivity is along the film's normal. For a film of thickness t, 1/C per area is t/(ε ε₀) plus this one interface's inverse capacitance, and a capacitor's other interface adds its own. t counts from where the film would begin if all its atoms had the density of its middle, and each Å by which that plane is moved into the film adds 11.29/ε m²/F. A negative value only means that the film acts thinner than t. The added oxide thickness is the same quantity in Å of SiO₂. The electrode's imperfect screening is included. A small part of that, the Fermi level's rise within its bands, was worked out from its levels outside the program. Here t counts from 1.43 Å above the electrode's highest atom. Our DFT code's own output counts t from the input's dielectric_boundary, midway between the two sides, and lacks that small part, so it prints another value.", "with_relaxed_ions": {"method": "r²SCAN+rVV10, on 4×4 k-points with 0.15 eV of Gaussian smearing. A charged sheet over the film draws in 3×10¹² electrons per cm², and the values come from a straight line through the potential's change in the film. The ions relax in its field, at 0 K, with the film free along its normal and in shear but clamped in its plane. Constant forces cancel those that the first relaxation left.", "program": "Our DFT code (PAW, 500 eV)", "known_error": "The permittivity was a median of 4% from measurements at room temperature, on 39 crystals, but four of the five measured above 30 came out 18 to 110% too high. The inverse capacitance failed its check, and in trials on about 40 stacks a thicker film, a tighter relaxation or an electrode's finer k-mesh moved it by up to 0.8 m²/F, but for one that then fell into another structure.", "errors_from_the_lines_bend_and_any_leak_alone": {"permittivity": 0.04, "inverse_capacitance_m2_per_F": 0.08}, "static_permittivity": 7.41, "inverse_interface_capacitance_m2_per_F": -0.4, "added_oxide_thickness_A": -0.1}, "with_frozen_ions": {"method": "r²SCAN+rVV10, on 4×4 k-points with 0.15 eV of Gaussian smearing. A charged sheet over the film draws in 3×10¹² electrons per cm², and the values come from a straight line through the potential's change in the film. The ions are frozen.", "program": "Our DFT code (PAW, 500 eV)", "known_error": "The permittivity was 5% too high on average, against 36 measured crystals. This inverse capacitance wasn't compared with measurements. A k-mesh twice as fine moved it by up to 0.3 m²/F on ten electrodes. VASP repeated it within 0.5 on five of the six stacks that had a value in both codes.", "errors_from_the_lines_bend_and_any_leak_alone": {"permittivity": 0.001, "inverse_capacitance_m2_per_F": 0.03}, "electronic_permittivity": 2.3, "inverse_interface_capacitance_m2_per_F": 1.7, "added_oxide_thickness_A": 0.6}, "bulk_crystal": {"method": "The dielectric response of the film's bulk crystal in r²SCAN+rVV10, along the film's normal, at 0 K and in a fixed cell", "program": "our DFT code", "known_error": "Against measurements, the electronic value was 5% too high on average (41 crystals). The static one was a median of 5% off (43), but up to 60% too high where a mode is soft, and over three times too high in rutile.", "pressure_at_this_lattice_GPa": 0.2, "static_permittivity": 7.33, "electronic_permittivity": 2.3}, "structure": {"about": "As relaxed above. The first 54 atoms are the film's.", "cell_in_the_plane_A": [[0.0, 7.539], [-6.529, -3.769]], "symbols": "F Ba F F Ba F F Ba F F Ba F F Ba F F Ba F F Ba F F Ba F F Ba F F Ba F F Ba F F Ba F F Ba F F Ba F F Ba F F Ba F F Ba F F Ba F Si Ni Si Si Ni Si Si Ni Si Si Ni Si Si Ni Si Si Ni Si Si Ni Si Si Ni Si Si Ni Si Si Ni Si Si Ni Si Si Ni Si Si Ni Si Si Ni Si Si Ni Si Si Ni Si", "positions_A": "-4.36 -0.02 38.69; -2.18 1.24 37.88; -4.36 2.49 36.97; -2.18 1.24 35.25; -4.36 2.49 34.34; -4.36 -0.02 33.44; -4.36 2.49 31.66; -4.36 -0.02 30.77; -2.18 1.24 29.88; -4.36 -0.02 28.10; -2.18 1.24 27.21; -4.36 2.49 26.31; -2.18 1.24 24.54; -4.35 2.49 23.64; -4.39 -0.04 22.75; -4.23 2.41 20.99; -4.44 -0.06 20.11; -2.18 1.24 18.59; -6.54 3.75 38.69; -4.36 5.00 37.88; -0.01 2.49 36.97; -4.36 -2.53 35.25; -0.01 2.49 34.34; -0.01 -0.02 33.44; -6.54 -1.28 31.66; -0.01 -0.02 30.77; -4.36 -2.53 29.88; -0.01 -0.02 28.10; -4.36 5.00 27.21; -6.54 -1.28 26.31; -4.36 5.00 24.54; -0.02 2.48 23.64; -6.51 3.73 22.75; -0.14 2.42 20.99; -6.47 3.70 20.11; -4.36 5.00 19.73; -2.18 3.75 38.69; -0.01 5.00 37.88; -2.18 6.26 36.97; -6.54 1.24 35.25; -2.18 -1.28 34.34; -2.18 3.75 33.44; -2.18 6.26 31.66; -2.18 3.75 30.77; -6.54 1.24 29.88; -2.18 3.75 28.10; -6.54 1.24 27.20; -2.19 6.26 26.31; -6.54 1.24 24.54; -2.19 -1.27 23.64; -2.18 3.78 22.75; -2.18 -1.13 20.99; -2.18 3.83 20.11; -0.01 5.00 19.59; -3.27 3.12 6.00; -4.36 1.24 6.77; -2.18 1.24 7.51; -4.36 1.24 9.06; -2.18 1.24 9.85; -3.27 3.12 10.64; -2.18 1.24 12.18; -3.28 3.12 12.96; -4.35 1.23 13.78; -3.28 3.12 15.34; -4.34 1.22 16.06; -2.18 1.24 16.87; -3.27 -0.65 6.00; -4.36 5.00 6.77; -2.18 5.00 7.51; -4.36 5.00 9.06; -2.18 5.00 9.86; -3.27 -0.65 10.64; -2.18 5.00 12.19; -3.27 -0.65 12.96; -4.36 5.00 13.75; -3.27 -0.66 15.34; -4.36 5.00 16.02; -2.19 5.02 16.79; -0.01 5.00 6.00; -1.10 3.12 6.77; -5.45 -0.65 7.51; -1.10 3.12 9.06; -5.45 -0.65 9.86; -0.01 5.00 10.66; -5.45 -0.65 12.19; -0.01 5.00 12.99; -1.10 3.11 13.78; -0.01 5.00 15.36; -1.12 3.11 16.06; -5.47 -0.66 16.79; -0.01 1.24 6.00; -1.10 6.89 6.77; -5.45 3.12 7.51; -1.10 6.89 9.06; -5.45 3.12 9.86; -0.01 1.24 10.64; -5.45 3.12 12.19; -0.01 1.24 12.96; -1.10 6.90 13.78; 0.00 1.24 15.34; -1.10 -0.63 16.06; -5.43 3.11 16.79"}, "run_times": ["structure search with the learned potential PET-MAD and D3 (102 atoms): 124 s on 16 vCPUs (AMD EPYC).", "r²SCAN+rVV10 relaxation of the stack in our DFT code (102 atoms): 110 s on 16 vCPUs (AMD EPYC).", "r²SCAN+rVV10 gating of the stack with frozen ions in our DFT code (102 atoms): 200 s on 16 vCPUs (AMD EPYC).", "r²SCAN+rVV10 gating of the stack with relaxed ions in our DFT code (102 atoms): 911 s on 16 vCPUs (AMD EPYC).", "r²SCAN+rVV10 dielectric response of the bulk crystal in our DFT code (3 atoms): 16 s on 16 vCPUs (AMD EPYC)."]}